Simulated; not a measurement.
{"formula": "Gd(SO4)F", "space_group": "Pnma", "property": "lattice thermal conductivity", "of": {"temperature_K": 600}, "method": {"name": "the phonons' Boltzmann equation with three-phonon, four-phonon and isotope scattering but none by spins, and wave-like tunnelling between branches, on forces from r²SCAN", "program": "The DFT code, phono3py 4.13 and FourPhonon 1.3, with our own scripts for the force constants", "known_error": "In our tests near 300 K, some in PBEsol, crystals that were too anharmonic for this method or had imaginary modes came out at 0.3 to 4 times the measured value."}, "notes": ["The crystal is taken as perfectly ordered, and any mixing of its elements on one kind of site, as in a solid solution, would usually lower the conductivity, and greatly if their masses differ widely.", "The forces are those of the antiferromagnetic state that was calculated, at 0 K. Heat that the spins carry is left out, and so is their scattering of phonons. That scattering would lower the lattice's part, above all where the spins are disordered. In our test at 300 K, MnF₂, MnO and MnTe, and NiO and Fe₂O₃ with a U, came out at 0.7 to 1.4 times their measured conductivities, but Cr₂O₃ at 3.4 times.", "An element's sites are numbered in the order in which the structure lists them.", "Wavevectors q are in the reciprocal axes of the conventional cell.", "The remaining notes are on the crystal's structure and ground state.", "The gap in r²SCAN is typically 20 to 30% too narrow, by our tests.", "r²SCAN can choose the wrong magnetic order, or give one to a crystal that really has none."], "caution": "Some of these results are doubtful; see the notes after them.", "structure": {"cell": {"a": 8.449, "b": 7.039, "c": 6.443}, "sites": [["Gd", "4c", 0.0532, 0.25, 0.1496], ["S", "4c", 0.4076, 0.25, 0.8127], ["O", "4c", 0.0177, 0.25, 0.5133], ["O", "4c", 0.243, 0.25, 0.8786], ["O", "8d", 0.0606, 0.5835, 0.1739], ["F", "4c", 0.2927, 0.25, 0.2986]], "relaxed_in": "r²SCAN", "starting_structure": "a calculated one from the Materials Project"}, "values": {"conductivity_W_per_m_K": null}, "ground_state": {"method": "r²SCAN", "program": "dft", "energy_above_hull_meV_per_atom": 0, "magnetic_order": "antiferromagnetic", "kind_of_order_is_decided_in_this_method": false}, "notes_on_the_results": {"notes": ["The conductivity isn't settled, since the calculation gives its phonons a mean width of 13.7% of their frequencies, which is too wide for the method, whose limit is 8%. That width may be the method's error, since the crystal has stiff bonds, with phonons up to 1274 cm⁻¹, and where such bonds swing, as in a molecular ion, this method can overstate four-phonon scattering. Without four-phonon scattering, whose calculated rates are unsure once they are so high, the mean width would be 4.4%. The fitted force constants give no imaginary phonon.", "The solution itself came to 1.08 W/(m K), as a mean over directions. That and the figures below may be far off, and count as no values. In our tests, crystals that were too anharmonic mostly came out at 0.4 to 0.9 times their measured conductivities, but CuI at 4 times. The force constants were fitted to the forces in 50 randomly displaced supercells, with Born charges found by perturbation theory with PBEsol, on the crystal as relaxed in that.", "By direction, the solution came to 1.39 W/(m K) along a, 0.77 along b and 1.08 along c.", "The heat capacity is 2.65 MJ/(m³ K). In displacements as large as classical thermal motion's, the cubic forces are 18% of the harmonic ones. The strongest bonds set that figure, which says little of a loosely held atom. Over all the modes, most of which carry little heat, the phonons' widths are on average 13.7% of their frequencies, and would be 4.4% without four-phonon scattering. Four-phonon collisions make 42% of the scattering of those that carry the heat.", "Half of the heat is carried by phonons below 59 cm⁻¹, and nine tenths below 407, in a spectrum that reaches 1274 and whose widest gap runs from 658 to 1000. Half is carried by free paths of over 3.5 nm, in modes that hold 0.82% of the heat capacity. Half is carried by phonons that are faster than 2.9 km/s, and half by those that live longer than 1.1 ps. These medians follow whichever modes still carry the heat, so more scattering can raise them.", "By frequency, in steps of 100 cm⁻¹ from zero, the shares of the heat are 69, 15, 3, 2, 6 and 0%, with 5% above 600. By branch, counted from the lowest at each wavevector, the first 6 carry 22, 22, 10, 7, 4 and 1%, and the other 78 together 33%.", "These are the 8 modes with the largest shares of the heat on this mesh of 175 wavevectors, each with its number of equivalent wavevectors, its frequency, speed and lifetime, and their joint share: branch 1 at q = (0, 1/5, 1/7), ×4, 29 cm⁻¹, 3.0 km/s, 6.4 ps, 4.1%; branch 2 at q = (1/5, 1/5, 0), ×4, 51 cm⁻¹, 5.0 km/s, 2.2 ps, 3.9%; branch 2 at q = (0, 1/5, 1/7), ×4, 44 cm⁻¹, 3.9 km/s, 3.5 ps, 3.8%; branch 4 at q = (1/5, 0, 0), ×2, 52 cm⁻¹, 6.3 km/s, 2.5 ps, 3.7%; branch 2 at q = (1/5, 0, 0), ×2, 26 cm⁻¹, 3.3 km/s, 7.2 ps, 2.8%; branch 2 at q = (0, 0, 1/7), ×2, 26 cm⁻¹, 3.5 km/s, 6.1 ps, 2.4%; branch 2 at q = (0, 1/5, 0), ×2, 23 cm⁻¹, 2.4 km/s, 8.8 ps, 2.3%; branch 1 at q = (1/5, 1/5, 1/7), ×8, 41 cm⁻¹, 2.9 km/s, 2.1 ps, 2.2%. The modes nearest Γ also stand for the longer waves that the mesh misses, so their shares, and those of the lowest frequencies, depend on the mesh. The four-phonon rates are sampled at random, so the lifetime and share of a mode that is scattered mostly that way can be far off.", "It would be 70% higher without four-phonon scattering, 1% higher with one isotope of each element, and the same by relaxation times, which treat every collision as resisting the flow. Tunnelling between modes gives 46% of it, or 0.50 W/(m K), which is left out of the shares of the heat above. Our own correction for the longest sound waves, which phono3py's mesh samples poorly, gives 8% of the conductivity. In grains of 100 nm, whose walls scatter every phonon, it is 1.04 W/(m K), or 96% as much. That includes 0.50 W/(m K) of tunnelling, which was calculated again with the walls' scattering added to the modes' widths. Of the heat in those grains, tunnelling aside, half is carried below 62 cm⁻¹ and nine tenths below 410, and the lowest three branches carry 52%. With tunnelling, the conductivity within such a grain is 1.34 W/(m K) along a, 0.74 along b and 1.03 along c. Tunnelling isn't calculated again for the mean values without four-phonon scattering and with one isotope of each element, but is held at 0.50 W/(m K).", "By the fitted force constants, the lowest optical mode at Γ is 41 cm⁻¹, moving the atoms mostly along b, with 52% of its kinetic energy on Gd, 34% on O (17% on O2 and 11% on O3) and 13% on S; and the lowest mode of the waves that double the cell, at q = (1/2, 0, 0), is 25 cm⁻¹, moving the atoms mostly along b, with 55% of its kinetic energy on Gd, 30% on O (12% on O3 and 11% on O1) and 13% on S. Under 40 cm⁻¹ the fit can be off by tens of cm⁻¹, and can hide a weak instability. A mode can be low because its atoms are heavy, so these shares needn't show which atom is held most loosely.", "At 600 K its phonons are strongly damped. Heat then also shifts their frequencies, which is left out, and can change the value by a third or more. The widths and the four-phonon share may be too high, and the conductivity too low, since the crystal has stiff bonds, with phonons up to 1274 cm⁻¹, and where such bonds swing, as in a molecular ion, this method can overstate four-phonon scattering.", "A separate calculation of its harmonic spectrum, by frozen waves, found no imaginary mode at its own wavevectors.", "The remaining notes are on the crystal's structure and ground state.", "The magnetic order is undecided, since the lowest states are too close to rank with confidence.", "The gap depends on the order: in r²SCAN and on the same k-points, another state, with a net moment of 3.5 μB per formula unit, has a gap that is 0.07 eV narrower."]}, "run_times": {"this_property": ["Drawing of randomly displaced supercells: 3 s on 4 vCPUs (AMD EPYC).", "r²SCAN single point, 54 runs (spin-polarised): from 17 s (84 atoms, 4 k-points) to 96 s (140 atoms, 6 k-points) on 16 vCPUs (AMD EPYC), summing to 38 min.", "PBEsol single point (28 atoms, 36 k-points, spin-polarised): 36 s on 4 vCPUs (AMD EPYC).", "PBEsol single point (28 atoms, 96 k-points, spin-polarised): 22 s on 16 vCPUs (AMD EPYC).", "PBEsol relaxation (28 atoms, 36 k-points, spin-polarised, 6 steps): 22 s on 16 vCPUs (AMD EPYC).", "PBEsol single point with band energies, 2 runs (28 atoms, 96 k-points, spin-polarised): 31 s (bands at 14 k-points) and 56 s (bands at 66 k-points) on 16 vCPUs (AMD EPYC).", "PBEsol DFPT permittivity and Born charges with their ground state (28 atoms, 36 k-points, further k-points of its own for the field's response, spin-polarised): 71 s on 16 vCPUs (AMD EPYC).", "phono3py and FourPhonon, phonon Boltzmann transport with three-phonon scattering and randomly sampled four-phonon processes, after a fit of force constants to given forces (28 atoms, 175 three-phonon q-points): 4.9 min on 16 vCPUs (AMD EPYC).", "Together these used 12 vCPU-hours."]}}